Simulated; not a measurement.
{"formula": "La2Ir3CuSn4", "space_group": "P-4m2", "property": "band gap", "method": {"name": "HSE06, without phonons or spin–orbit coupling", "program": "dft", "known_error": "In our tests HSE06 closed several narrow gaps, of up to 0.3 eV, and an optical one of 0.75 eV. A zero can also be false where the real crystal has a lower symmetry."}, "structure": {"cell": {"a": 4.534, "c": 10.713}, "sites": [["La", "2g", 0, 0.5, 0.2494], ["Ir", "1a", 0, 0, 0], ["Ir", "2g", 0, 0.5, 0.6311], ["Cu", "1b", 0.5, 0.5, 0], ["Sn", "1c", 0.5, 0.5, 0.5], ["Sn", "1d", 0, 0, 0.5], ["Sn", "2g", 0, 0.5, 0.8733]], "relaxed_in": "r²SCAN", "starting_structure": "a calculated one from the Alexandria database"}, "values": {"band_gap_eV": 0.0, "band_gap_with_spin_orbit_eV": null}, "ground_state": {"method": "r²SCAN", "program": "dft", "energy_above_hull_meV_per_atom": 36, "band_gap_eV": 0.0, "band_gap_with_spin_orbit_eV": 0.0, "magnetic_order": "none"}, "notes_on_the_results": {"notes": ["HSE06 with spin–orbit coupling wasn't run, since so plain a metal would have no gap with it either."]}, "run_times": {"this_property": ["HSE06 single point with band energies (10 atoms, 72 k-points, bands at 4 k-points): 35 s on 16 vCPUs (AMD EPYC)."]}}